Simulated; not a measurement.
{"formula": "GaTe", "space_group": "P-6m2", "property": "spin–orbit splittings at the band edges", "method": {"name": "r²SCAN with spin–orbit coupling", "program": "dft", "known_error": "In our tests on 11 semiconductors with no atom heavier than tellurium, r²SCAN's split-off energies were typically 5% under the measured ones (in Carrier and Wei, arXiv:cond-mat/0403409), while its gaps are usually too narrow, and its spin splittings have had only one test against measurement (Sakano et al., arXiv:1205.3005)."}, "notes": ["The bands, and so the gap, were made self-consistent with spin–orbit coupling, with no atom moved.", "Coordinates of k are in the reciprocal axes of the conventional cell.", "The remaining notes are on the crystal's structure and ground state.", "Without spin–orbit coupling, a narrow gap in r²SCAN+rVV10 of a compound of Sb, Te, Hg or Tl can be too wide as well as too narrow."], "values": {"r²SCAN_gap_without_the_coupling_eV": 0.73, "r²SCAN_gap_with_the_coupling_eV": 0.63, "valence_top_at": "Γ", "conduction_bottom_at": "near k = (0.49, 0.01, 0.21)", "valence_spin_splitting_meV": 0, "valence_spin_splitting_coefficient_α_eV_Å": "under 0.05", "conduction_spin_splitting_meV": 32, "conduction_spin_splitting_coefficient_α_eV_Å": 0.8}, "measured": ["Measured on GaTe (layered, C2/m): band gap 1.8 eV (0 K).", "Measured on GaTe (C2/m): band gap 1.66 eV (298 K).", "Measured on GaTe (monoclinic layered, C2/m): band gap 1.66 eV (photoluminescence)."], "structure": {"cell": {"a": 4.071, "c": 16.916}, "sites": [["Ga", "2g", 0, 0, 0.0717], ["Ga", "2h", "1/3", "2/3", 0.4283], ["Te", "2g", 0, 0, 0.354], ["Te", "2i", "2/3", "1/3", 0.1461]], "relaxed_in": "r²SCAN+rVV10", "starting_structure": "a calculated one from the Alexandria database"}, "ground_state": {"method": "r²SCAN+rVV10", "program": "dft", "energy_above_hull_meV_per_atom": 0, "magnetic_order": "none"}, "notes_on_the_results": {"notes": ["Without the coupling, neither edge is a threefold level that lies clear of the other bands, so no split-off energy is given.", "Spins at the valence edge: the band's two branches lie within 1 meV of each other. Near Γ they have no splitting that is linear in k, or one with a coefficient under 0.05 eV Å.", "Spins at the conduction edge: the band's two branches lie 32 meV apart. The edge lies 0.080 Å⁻¹ from M, where time reversal makes them meet, and 13 meV lower than the band there. Near M they part by 2αk, with a linear coefficient α of 0.80 eV Å along [0 1 0] and next to nothing across it. The edge's offset is partly in a direction with less splitting, and parts the levels only as 0.022 Å⁻¹ would at the largest α. The spins keep mostly to one axis, along [0 0 1]. Their component along it makes up 99% of their squared length, with each direction of k weighted by its splitting squared. Rashba's pattern makes up 41% of the spins' squared length, with the same weights."]}, "run_times": {"this_property": ["r²SCAN single point, 2 runs (8 atoms): 8 s (72 k-points) and 17 s (243 k-points) on 4 vCPUs (AMD EPYC).", "r²SCAN single point with band energies, 3 runs (8 atoms, 128 k-points): from 12 s (bands at 15 k-points) to 35 s (bands at 79 k-points) on 4 vCPUs (AMD EPYC), summing to 63 s.", "r²SCAN+SOC single point with band energies (8 atoms, 98 k-points, with a search for the band edges over many further k-points): 29 s on 16 vCPUs (AMD EPYC).", "Together these used 14 vCPU-minutes."]}}